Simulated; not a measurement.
{"formula": "C13H8CuN7S", "space_group": "P2_1/m", "property": "electric field gradients and quadrupole couplings", "method": {"name": "r²SCAN+rVV10", "program": "dft", "known_error": "In our tests on 74 crystals, 83 quadrupole couplings of various elements lay typically 10% from the measured ones, and within 25% four times in five, though small ones can be far off."}, "notes": ["The gradients are for atoms at rest. Vzz is the tensor's principal value of largest size. A coupling is the size of eQVzz/h, for the isotope's tabulated quadrupole moment Q (Stone, IAEA, INDC(NDS)-0833, 2021). A site's number counts its element's sites in the structure's order.", "Our tests had no ²H, and no ¹⁴N in a molecule. Where water or a CH₃, NH₃ or NH₄ group turns, a measured coupling is an average, and can be far smaller.", "The remaining notes are on the crystal's structure and ground state.", "r²SCAN+rVV10 puts Cu's and Ag's filled d levels too high, so such a compound's gap is typically 0.6 to 1.1 eV too narrow, and can close."], "caution": "Some of these results are doubtful; see the notes after them.", "structure": {"cell": {"a": 5.85, "b": 17.302, "c": 6.442, "beta": 105.61}, "sites": [["Cu", "2e", 0.0247, 0.25, 0.4538], ["C", "2e", 0.5755, 0.25, 0.6147], ["C", "4f", 0.0094, 0.038, 0.6731], ["C", "4f", 0.0179, 0.0801, 0.8719], ["C", "4f", 0.1751, 0.6512, 0.906], ["C", "4f", 0.189, 0.6111, 0.094], ["C", "4f", 0.2269, 0.1298, 0.2184], ["C", "4f", 0.2293, 0.0887, 0.0347], ["N", "2e", 0.7376, 0.25, 0.5397], ["N", "4f", 0.029, 0.1622, 0.2479], ["N", "4f", 0.2008, 0.534, 0.4771], ["N", "4f", 0.2107, 0.0047, 0.6534], ["H", "4f", 0.3324, 0.6767, 0.8758], ["H", "4f", 0.3579, 0.6039, 0.2126], ["H", "4f", 0.3879, 0.1372, 0.348], ["H", "4f", 0.3928, 0.0631, 0.02], ["S", "2e", 0.3566, 0.25, 0.7287]], "relaxed_in": "r²SCAN+rVV10", "starting_structure": "a measured one from the Crystallography Open Database"}, "values": {"sites": {"Cu": {"Vzz_1e21_V_per_m2": -4.15, "asymmetry": 0.62, "Vzz_axis": "at 24° to its shortest bond (to N)", "isotope": "63Cu", "quadrupole_coupling_size_MHz": 22.1, "highest_NQR_line_MHz": 11.7}, "C1": {"Vzz_1e21_V_per_m2": -2.9, "asymmetry": 0.04}, "C2": {"Vzz_1e21_V_per_m2": 2.69, "asymmetry": 0.61}, "C3": {"Vzz_1e21_V_per_m2": 2.82, "asymmetry": 0.56}, "C4": {"Vzz_1e21_V_per_m2": 2.88, "asymmetry": 0.83}, "C5": {"Vzz_1e21_V_per_m2": 3.33, "asymmetry": 0.15}, "C6": {"Vzz_1e21_V_per_m2": 2.87, "asymmetry": 0.86}, "C7": {"Vzz_1e21_V_per_m2": 3.15, "asymmetry": 0.13}, "N1": {"Vzz_1e21_V_per_m2": -3.02, "asymmetry": 0.29, "isotope": "14N", "quadrupole_coupling_size_MHz": 1.49, "highest_NQR_line_MHz": 1.23}, "N2": {"Vzz_1e21_V_per_m2": -7.4, "asymmetry": 0.28, "isotope": "14N", "quadrupole_coupling_size_MHz": 3.66, "highest_NQR_line_MHz": 2.99}, "N3": {"Vzz_1e21_V_per_m2": -11.8, "asymmetry": 0.22, "isotope": "14N", "quadrupole_coupling_size_MHz": 5.83, "highest_NQR_line_MHz": 4.7}, "N4": {"Vzz_1e21_V_per_m2": -11.5, "asymmetry": 0.21, "isotope": "14N", "quadrupole_coupling_size_MHz": 5.7, "highest_NQR_line_MHz": 4.57}, "H1": {"Vzz_1e21_V_per_m2": 2.8, "asymmetry": 0.07, "isotope": "2H", "quadrupole_coupling_size_MHz": 0.193, "highest_NQR_line_MHz": 0.148}, "H2": {"Vzz_1e21_V_per_m2": 2.83, "asymmetry": 0.04, "isotope": "2H", "quadrupole_coupling_size_MHz": 0.195, "highest_NQR_line_MHz": 0.148}, "H3": {"Vzz_1e21_V_per_m2": 2.76, "asymmetry": 0.08, "isotope": "2H", "quadrupole_coupling_size_MHz": 0.191, "highest_NQR_line_MHz": 0.147}, "H4": {"Vzz_1e21_V_per_m2": 2.87, "asymmetry": 0.04, "isotope": "2H", "quadrupole_coupling_size_MHz": 0.198, "highest_NQR_line_MHz": 0.151}, "S": {"Vzz_1e21_V_per_m2": 21.5, "asymmetry": 0.21, "isotope": "33S", "quadrupole_coupling_size_MHz": 36.1, "highest_NQR_line_MHz": 18.2}}}, "ground_state": {"method": "r²SCAN+rVV10", "program": "dft", "energy_above_hull_meV_per_atom": 315, "magnetic_order": "none"}, "notes_on_the_results": {"notes": ["By Löwdin's projections, Cu's d orbitals hold 9.66 electrons, and dxy + dx²−y² − (dxz + dyz)/2 − dz² is −0.06, with z along the axis of Vzz. These counts move charge from anions to cations, so they compare only between sites with like neighbours, and to about 0.03 electron. A positive imbalance makes Vzz more positive, but uneven p orbitals, which aren't counted, often outweigh it.", "Where the asymmetry is near 1, Vzz's sign and axis say little.", "The remaining notes are on the crystal's structure and ground state.", "Its volume ends 7% smaller and its cell's b ends 7% shorter than in the measured structure from which it began. The calculation leaves out thermal and zero-point expansion."]}, "run_times": {"this_property": ["r²SCAN+rVV10 single point with electric field gradients (60 atoms, 80 k-points): 36 s on 16 vCPUs (AMD EPYC).", "r²SCAN+rVV10 single point (60 atoms, 80 k-points): 64 s on 16 vCPUs (AMD EPYC).", "Together these used 27 vCPU-minutes."]}}